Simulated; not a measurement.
{"formula": "La2Pt3CuSn4", "space_group": "P-4m2", "property": "optical response and colour of a metal", "method": {"name": "r²SCAN", "program": "dft", "known_error": "In our tests on 21 metals, its reflectance near 633 nm missed the measured one by 4 percentage points in the median, but by 19 to 28 in copper, TiN and AuAl₂, and in an earlier test by 38 in VN."}, "notes": ["The spectrum is that of independent particles, without local fields or spin–orbit coupling. The free electrons' damping isn't calculated, but taken as 0.1 eV. The transitions between bands are smeared by 0.1 eV, and their lifetimes, which would smooth peaks and dips, are left out.", "A reflectance is a flat surface's at normal incidence, and the colour is that of its mirror reflection in daylight. They and ε are means over polarisations. The film is free-standing and has that mean ε, and the sunlight is AM1.5G. The sphere is far smaller than the wavelength, and a value for a range is a mean over photon energy. The dip is the lowest clear local minimum from 390 to 750 nm, and its place is only rough.", "r²SCAN misplaces the f levels of La, so the transitions from or to them are unreliable.", "The lowest plasmon is taken as the first energy at which ε₁ rises through zero with an ε₂ under 2, or under 5 if that zero is sharp. The strongest peak of energy loss can lie far higher. Over 8 eV ε₁ often grazes zero, so the plasmon can be many eV wide, and another zero could have counted. Its energy hasn't been tested against measurement."], "values": {"unscreened_plasma_energy_of_free_electrons_eV": 4.7, "least_unscreened_plasma_energy_over_polarisations_eV": 3.94, "polarisation_of_plasmon_and_onset": "across c", "lowest_plasmon_eV": 12.92, "interband_onset_eV": null, "reflectance_percent": {"450 nm": 39, "550 nm": 51, "633 nm": 49, "650 nm": 49}, "permittivity_at_633_nm": {"ε1": 0.76, "ε2": 16}, "dip_in_reflectance": {"wavelength_nm": 420, "reflectance_percent": 37}, "interband_ε2": {"0.5 eV": 44, "0.75 eV": 29, "1 eV": 21, "1.25 eV": 19, "1.5 eV": 15, "2 eV": 16, "3 eV": 9.6, "5 eV": 8.0}, "colour_CIELAB": {"L*": 76, "a*": -3, "b*": 11, "C*": 11}, "sunlight_absorbed_by_an_opaque_piece_percent": 44, "daylight_through_a_10_nm_film_percent": 31, "width_of_hyperbolic_range_eV": 0.0, "absorption_of_a_small_sphere_in_water_um2_per_um3": {"400 to 700 nm": 20, "700 to 1350 nm": 7.9}, "mean_interband_ε2_from_800_to_2500_nm": 24}, "structure": {"cell": {"a": 4.568, "c": 10.767}, "sites": [["La", "2g", 0, 0.5, 0.2406], ["Pt", "1a", 0, 0, 0], ["Pt", "2g", 0, 0.5, 0.6298], ["Cu", "1b", 0.5, 0.5, 0], ["Sn", "1c", 0.5, 0.5, 0.5], ["Sn", "1d", 0, 0, 0.5], ["Sn", "2g", 0, 0.5, 0.874]], "relaxed_in": "r²SCAN", "starting_structure": "a calculated one from the Alexandria database"}, "ground_state": {"method": "r²SCAN", "program": "dft", "energy_above_hull_meV_per_atom": 13, "magnetic_order": "none"}, "notes_on_the_results": {"notes": ["The free electrons' plasma energy is 4.70 eV (5.0 across c and 3.9 along c). The plasmon is given for light polarised across c, where the crystal conducts best. That polarisation's ε₁ first rises through zero at 1.63 eV, but with an ε₂ of 15 that is too damped to count as a plasmon. The lowest zero that is sharp, or has little loss, is the plasmon at 12.92 eV.", "Up to 8 eV, the mean ε₂ of the transitions between bands has a local peak of 12 at 3.5 eV. For light polarised across c, the ε₂ of the transitions between bands is already over 1 at 0.3 eV, the lowest energy that is looked at, so no onset is given. A clear window, in which it stays under 1 just above the plasmon, is looked for only where the plasmon lies under 5 eV.", "At 633 nm, by axis, ε is 1.3 + 19i across c and −0.23 + 11i along c. Depending on the polarisation, it reflects 51% across c and 45% along c, a contrast of 7 points by the unrounded values.", "The absorption of a small sphere of it in water has no strong, clear peak between 0.5 and 5 eV, but rises to 57 μm² per μm³ by 5 eV. The sphere's plasmon needs ε₁ near −3.5 and a small ε₂.", "From 4.67 eV to 5.71 eV, ε₁ is negative for one polarisation and positive for another, and that is the widest of several such stretches. But to count as hyperbolic it has to be larger in size than ε₂ in both, and no such range is 0.05 eV wide. Within that stretch it comes nearest at 5.24 eV, where ε is 0.72 + 7.7i across c and −1.8 + 8.1i along c."]}, "run_times": {"this_property": ["r²SCAN single point with independent-particle optics (10 atoms, 256 k-points, 128-point k-mesh for the optics, 181 bands, k·p interpolation between the k-points): 3.2 min on 4 vCPUs (AMD EPYC)."]}}